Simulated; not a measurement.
{"formula": "K2Sc2TeS6", "space_group": "C2/m", "property": "refractive index and optical absorption", "method": {"name": "r²SCAN+rVV10 by independent particles, moved to HSE06's gap, without excitons, local fields, phonons or spin–orbit coupling", "program": "dft", "known_error": "In our tests on 54 crystals with direct gaps over 1.2 eV, it missed the refractive index measured below the gap by 3% on average, while Abbe numbers were about a quarter too high, and absorption near the edge was often only half the measured."}, "notes": ["If p, d or f levels of Te form a band edge, spin–orbit coupling mixes them, which can shrink the spread between polarisations.", "The onsets share the error of HSE06's gap. In our tests on 150 semiconductors to which it gave 1 to 4 eV, HSE06 missed the measured gap by 0.3 eV on average, and was up to about 1 eV too narrow in ionic ones.", "Coordinates of k are in the reciprocal axes of the conventional cell.", "The remaining notes are on the crystal's structure and ground state.", "The gap in r²SCAN+rVV10 is typically 20 to 30% too narrow, by our tests.", "With spin–orbit coupling a gap in r²SCAN+rVV10 is usually too narrow, so it needn't be nearer the real one than the gap without."], "caution": "Some of these results are doubtful; see the notes after them.", "values": {"refractive_index_at_long_wavelengths": 2.58, "electronic_permittivity": 6.64, "refractive_index_at_589_nm": 2.87, "refractive_index_at_589_nm_by_polarisation": {"perpendicular to the ab plane": 2.52, "along a": 3.03, "along b": 3.04}, "birefringence_at_long_wavelengths": 0.331, "birefringence_at_589_nm": 0.515, "abbe_number": 5.5, "onset_of_direct_absorption_at_1_per_μm_eV": 2.96, "onset_above_band_gap_eV": 0.03, "onset_of_direct_absorption_at_10_per_μm_eV": 2.98, "direct_absorption_at_589_nm_per_μm": 0, "efficiency_of_an_ideal_solar_cell_0.5_μm_thick_by_direct_absorption_percent": 5.1}, "structure": {"cell": {"a": 6.566, "b": 11.389, "c": 7.712, "beta": 106.31}, "sites": [["K", "4g", 0, 0.1656, 0], ["Sc", "4h", 0, 0.3333, 0.5], ["Te", "2c", 0, 0, 0.5], ["S", "4i", 0.2758, 0, 0.306], ["S", "8j", 0.2329, 0.1692, 0.6928]], "relaxed_in": "r²SCAN+rVV10", "starting_structure": "a calculated one from the Alexandria database"}, "ground_state": {"method": "r²SCAN+rVV10", "program": "dft", "energy_above_hull_meV_per_atom": 6, "magnetic_order": "none"}, "notes_on_the_results": {"notes": ["Every transition is moved up by 0.54 eV, which makes the least direct gap 2.96 eV, as in HSE06. The band gap in HSE06 is 2.93 eV, and without phonons nothing is absorbed between the two.", "The transition across r²SCAN+rVV10's least direct gap, at a point near k = (0, 0.43, 0), is allowed: its Kane energy 2|p|²/m is 1.77 eV, as a mean over polarisations.", "Some polarisation reaches 1 per μm at 2.96 eV, and at 3.13 eV all of them do, a spread of 0.17 eV. The first polarisation lies along b and the last nearly perpendicular to the ab plane, 90° apart.", "Up to 10 eV, the mean ε₂, smoothed by 0.1 eV, has 5 peaks, of which the lowest in energy and the most prominent are 12 at 3.3 eV, 11 at 4.7 eV, 8.2 at 5.9 eV and 4.6 at 7.4 eV.", "Sunlight (AM1.5G) offers 2.3 mA/cm² above the band gap of 2.93 eV, of which a film 500 nm thick on a mirror, with no reflection at its front, absorbs 2.1. With only the radiative loss of a perfect absorber with that gap, a film's efficiency would be 5.1%.", "Spin–orbit coupling, which is left out, narrows the least direct gap by 0.22 eV, and may move the onsets by as much. The Abbe number would be lower, with the edge so near to blue light."]}, "run_times": {"this_property": ["HSE06 single point with band energies (11 atoms, 36 k-points, bands at 8 k-points): 12 s on 16 vCPUs (Intel Xeon).", "r²SCAN+rVV10 single point with independent-particle optics (11 atoms, 80 k-points, 107 bands, k·p interpolation between the k-points): 57 s on 4 vCPUs (Intel Xeon).", "r²SCAN+rVV10 single point with independent-particle optics (11 atoms, 80 k-points, 1 k-point for the optics, 30 empty bands): 35 s on 4 vCPUs (Intel Xeon).", "Together these used 9.3 vCPU-minutes."]}}